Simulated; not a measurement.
{"molecule": "Zn(SiH3)2", "what": "The cross section and rate for the ionisation of bis(silyl)zinc by electrons, with its polarisability, in the gas", "formula": "H6Si2Zn", "ligands": {"SiH3": "silyl"}, "about": "Each species is calculated as one molecule in vacuum, in its lowest form found. Molecules are chosen to fill series, and some have never been made.", "series": ["The ions of M(SiH3)2, in the gas", "The ions of Zn(SiH3)X, in the gas", "The ions of ZnX2, in the gas", "The ions of ZnH₂₋ₙ(SiH3)ₙ, in the gas", "The ions of ZnMe₂₋ₙ(SiH3)ₙ, in the gas", "The ions of ZnEt₂₋ₙ(SiH3)ₙ, in the gas"], "method": {"structure": "The lowest form found of the neutral, a singlet, from starts that the learned potential OrbMol-v2 proposed. It was relaxed in ωB97X-D3(BJ), in PySCF.", "cross_section": "The binary-encounter-Bethe (BEB) model of Kim and Rudd (Phys. Rev. A 50, 3954), a formula with no fitted constant, on the binding and kinetic energies of Hartree–Fock orbitals from PySCF 2.15.1. Those are in def2-TZVP. The level with the largest share (97%) of the orbital that ωB97X-D3(BJ)'s ion lacks is moved to ωB97M-V's vertical ionisation energy, as is any that lies above that, and the others keep Hartree–Fock's energies, which are often too deep. The rates depend strongly on those levels, so they're rougher than the peak. It's the total over all the ions that a collision gives, but leaves out excitation followed by autoionisation. Orbitals of like energies are listed together. Atoms beyond Ne have that basis uncontracted, and SBKJC core potentials, after Huo and Kim (Chem. Phys. Lett. 319, 576). Ionisation from those cores is left out.", "on_G₀W₀'s_levels": "The same sum, on ωB97X-D3(BJ)'s orbitals in that basis, with their binding energies from PySCF's G₀W₀ (density-fitted, by analytic continuation), and with no level moved. Each estimates a band of the photoelectron spectrum, without spin–orbit coupling, though beyond about 20 eV a real band often breaks up into satellites. Levels that DFT puts deeper than 40 eV only keep DFT's energies, and are marked so. A level's make-up is Löwdin's, in the free atoms' orbitals.", "dipole_and_polarisability": "ωB97M-V without its VV10 term, in PySCF, with all electrons in x2c-TZVPPall and diffuse functions. The polarisability is the electronic part alone, from the dipole in small static fields."}, "checks_against_measurements": ["On 13 measured peak cross sections of main-group molecules (etchants, CO2 and halides of Si, Ga, Ge and Sn), BEB on Hartree–Fock's levels is off by a mean of 1.54 Å² (20.6%), and it misses the limits that were set beforehand (20% in values, 50% in their differences, and 85% of those with the right sign). Its mean signed error is -9.8%, and its largest is 3.71 Å². Its differences between related molecules are 38% off, and 10 of the 11 that are clearly not zero have the right sign. On those 13, BEB on G₀W₀'s levels is off by 22.7%, and misses the limits too. On 7 more (alcohols, oxides of nitrogen and C2H2), which are too few to judge, the two are off by 12.5% and 20.6%, or 16.1% and 19.5% with a rough value for SiMe4.", "The rates, and the cross sections away from the peak, aren't checked.", "On 240 measured photoelectron bands up to 20 eV, of 50 small closed-shell molecules with no metal (matched in order), G₀W₀ is off by a mean of 0.24 eV (1.6%) and at most 1.0 eV, which passes the limit of 3% that was set beforehand. On 58 measured first bands of closed shells, many with heavy atoms, G₀W₀ is off by a mean of 0.15 eV (1.3%) and at most 0.5 eV, which passes the limit of 3% that was set beforehand. Radicals' aren't checked.", "On 16 measured polarisabilities (of hydrides, halides, three metallocenes and OsO4), ωB97M-V is off by a mean of 0.31 Å³ (3.6%), which passes the limit of 6% that was set beforehand, as do its trends. It had no case like this one, so this counts as unchecked."], "vertical_ionisation_energy_eV": {"ωB97M-V": 8.86, "PBE0-D3(BJ)": 8.69, "r²SCAN-D4": 8.66, "B2GP-PLYP-D3(BJ)": 8.73, "CCSD(T)": 8.85}, "Hartree–Fock_orbitals_[binding_eV,kinetic_eV,electrons]": [[9.0, 15.6, 2, "moved to the ionisation energy"], [11.6, 17.2, 2], [12.8, 14.7, 8], [19.0, 27.3, 2], [19.1, 8.8, 2], [22.0, 296.3, 10], [106.7, 151.2, 6], [158.9, 79.2, 2]], "BEB_cross_section_Å²": {"10 eV": 0.298, "12 eV": 0.865, "15 eV": 2.77, "20 eV": 5.8, "30 eV": 9.65, "50 eV": 12.0, "70 eV": 12.0, "100 eV": 11.2, "200 eV": 8.59, "500 eV": 5.06, "1000 eV": 3.12}, "its_peak": {"eV": 60, "Å²": 12.1}, "BEB_rate_coefficient_for_Maxwellian_electrons_m³_per_s": {"kT = 2 eV": {"value": 5.1e-16, "with_the_methods'_highest_and_lowest_ionisation_energies": [5.1e-16, 5.6e-16]}, "kT = 3 eV": {"value": 3.7e-15, "with_the_methods'_highest_and_lowest_ionisation_energies": [3.7e-15, 3.9e-15]}, "kT = 5 eV": {"value": 2.1e-14, "with_the_methods'_highest_and_lowest_ionisation_energies": [2.1e-14, 2.2e-14]}, "kT = 10 eV": {"value": 9.9e-14, "with_the_methods'_highest_and_lowest_ionisation_energies": [9.9e-14, 1e-13]}}, "on_G₀W₀'s_levels": {"G₀W₀_levels_[binding_eV,kinetic_eV,electrons,make-up]": [[8.9, 16.0, 2, "74% Si 3p"], [11.4, 21.5, 2, "44% Si 3p, 41% Zn 4s"], [12.3, 14.2, 4, "58% H 1s, 39% Si 3p"], [12.3, 16.8, 4, "59% H 1s, 38% Si 3p"], [16.8, 221.4, 2, "71% Zn 3d"], [17.3, 302.6, 8, "100% Zn 3d"], [17.5, 8.8, 2, "55% Si 3s, 44% H 1s"], [18.0, 78.0, 2, "40% Si 3s, 26% H 1s"], [91.0, 150.6, 6, "100% Zn 3p", "DFT's"], [138.3, 78.8, 2, "99% Zn 3s", "DFT's"]], "BEB_cross_section_Å²": {"10 eV": 0.266, "12 eV": 0.83, "15 eV": 3.0, "20 eV": 6.29, "30 eV": 10.3, "50 eV": 12.7, "70 eV": 12.8, "100 eV": 12.0, "200 eV": 9.27, "500 eV": 5.56, "1000 eV": 3.45}, "its_peak": {"eV": 60, "Å²": 12.8}, "BEB_rate_coefficient_for_Maxwellian_electrons_m³_per_s": {"kT = 2 eV": 5.3e-16, "kT = 3 eV": 3.9e-15, "kT = 5 eV": 2.3e-14, "kT = 10 eV": 1.1e-13}, "agreement": "Its first level, at 8.95 eV, is 1% above ωB97M-V's vertical ionisation energy. Its peak is 6% above that on Hartree–Fock's levels, and its rate at kT = 3 eV is 6% above theirs."}, "in_ωB97M-V": {"dipole_moment_D": 0.0, "mean_polarisability_Å³": 14.2}, "atoms_in_ωB97X-D3(BJ)_Å": "Zn 0.000 0.000 0.000; Si -0.189 -2.326 -0.457; H -0.987 -3.035 0.582; H 1.141 -2.994 -0.509; H -0.854 -2.586 -1.764; Si 0.189 2.326 0.457; H -1.098 3.043 0.241; H 1.202 2.985 -0.415; H 0.598 2.587 1.865", "run_times": ["ωB97X-D3(BJ) relaxations of a neutral species, with its vibrations, and its single points in four functionals and with spin–orbit coupling, and its ions at that structure, its Hartree–Fock orbitals and its dipole in small fields, in PySCF (9 atoms): 341 s on 4 vCPUs (AMD EPYC).", "ωB97X-D3(BJ) single points of a neutral and its cation, with the neutral's Hartree–Fock orbitals and G0W0 levels, in PySCF (9 atoms): 64 s on 4 vCPUs (AMD EPYC)."]}